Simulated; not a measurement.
{"formula": "ScZn11Si", "space_group": "C2/m", "property": "plasma frequency and Fermi velocity", "method": {"name": "r²SCAN", "program": "The DFT code and BoltzTraP2 26.3.1", "known_error": "In our tests on 28 metals, its plasma frequencies missed the measured ones by 13% in the median and were mostly too high, most of all in the magnets Fe and FeSn, at 1.7 and 2.6 times the measured."}, "notes": ["BoltzTraP2 interpolated the bands from 2390 irreducible k-points. The sums over the Fermi surface are at 300 K, without spin–orbit coupling. The plasma frequency is Drude's, unscreened. All electrons are taken to have one mean free path λ, which isn't calculated. Correlations that make electrons heavier are left out."], "structure": {"cell": {"a": 5.147, "b": 12.255, "c": 6.612, "beta": 112.95}, "sites": [["Sc", "2a", 0, 0, 0], ["Zn", "2d", 0, 0.5, 0.5], ["Zn", "4e", 0.25, 0.25, 0], ["Zn", "8j", 0.1049, 0.3923, 0.2146], ["Zn", "8j", 0.1811, 0.1768, 0.3523], ["Si", "2c", 0, 0, 0.5]], "relaxed_in": "r²SCAN", "starting_structure": "a calculated one from the Alexandria database"}, "values": {"plasma_frequency_eV": 4.91, "rms_fermi_velocity_1e5_m_per_s": 7.7, "resistivity_times_mean_free_path_1e-16_ohm_m2": 17.3, "lowest_plasma_frequency_eV": 4.34, "highest_plasma_frequency_eV": 5.69, "resistivity_times_mean_free_path_along_best_axis_1e-16_ohm_m2": 13.6, "resistivity_times_mean_free_path_along_worst_axis_1e-16_ohm_m2": 20.5}, "ground_state": {"method": "r²SCAN", "program": "dft", "energy_above_hull_meV_per_atom": 79, "magnetic_order": "none"}, "notes_on_the_results": {"notes": ["The plasma frequency is 5.69 eV along a, 4.58 normal to the ab plane and 4.34 along b, with a root mean square of 4.91. On their own k-mesh, these sums have 0.23 states per eV and atom at the Fermi level.", "The resistivity times λ is 13.6 × 10⁻¹⁶ Ω m² along a, 19.3 normal to the ab plane and 20.5 along b, with a harmonic mean of 17.3."]}, "run_times": {"this_property": ["r²SCAN single point with band energies, 7 runs (13 atoms, 240 k-points): from 11 s (bands at 320 k-points) to 1.8 min (bands at 2,390 k-points) on 16 vCPUs, summing to 4.3 min.", "BoltzTraP2, band interpolation and Boltzmann transport, 4 runs (13 atoms): from 8 s (4 bands, 124 irreducible k-points) to 28 s (5 bands, 2,390 irreducible k-points) on 4 vCPUs (AMD EPYC), summing to 57 s.", "Together these used 73 vCPU-minutes."]}}